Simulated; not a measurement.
{"formula": "Y6PdAg5", "space_group": "Cmmm", "property": "orbital make-up of the electronic states", "method": {"name": "r²SCAN, with Löwdin's projections of the states", "program": "our DFT code", "known_error": "In our tests on 61 crystals, our DFT code and VASP agreed within 0.05 eV on a centre and 1 point on a share nine times in ten, but another choice of orbitals often changes a share by 10 to 60% of itself, and typically moves a centre by 0.1 eV, or by 0.3 for an early metal's d and 0.7 for a metal's p."}, "notes": ["Our DFT code projects the states on free atoms' orbitals, made orthogonal by Löwdin's method, and our own script averages over energy, so counts and shares are approximate.", "A shell's centre is the mean energy of the middle 80% of its filled states, over all its element's atoms, and its marks are the means around their 10% and 90% points. Its count includes its share of the bonds, so a formally empty shell has one too.", "Energies are from the Fermi level, and states are counted down to −12 eV, or −17 for Y 4d. A shell may have gaps between its marks, so its centre is a mean and needn't be a level. Weight in a distant band can pull a mark far out, and the centre too.", "Densities of states are of both spins, and are converged to about 5%, except beside narrow peaks and in dips. Those at the Fermi level are averaged over about 0.1 eV, so beside a steep edge they take in its tail.", "The rest of the states lies in shells that aren't named, such as most elements' outer s, or in no orbital, as between the atoms. Most metals' empty p shells aren't projected on, so their neighbours' counts and shares take in part of that weight.", "The d shell of Y is wide enough to take in part of the neighbours' states, so its weight in the filled states and at the Fermi level can be too high."], "values": {"filled_shells": {"Y 4d": {"electrons_per_atom": 2.1, "centre_eV": -1.95, "lower_mark_eV": -5.2, "upper_mark_eV": -0.3}, "Pd 4d": {"electrons_per_atom": 9.3, "centre_eV": -3.29, "lower_mark_eV": -3.7, "upper_mark_eV": -2.6}, "Ag 4d": {"electrons_per_atom": 9.7, "centre_eV": -5.25, "lower_mark_eV": -5.6, "upper_mark_eV": -4.7}}, "states_at_the_fermi_level_per_eV_per_atom": 0.57, "mean_states_per_eV_per_atom_in_ranges_from_the_fermi_level": {"−1.5 to 0 eV": 0.55, "−0.3 to 0 eV": 0.63, "0 to 0.3 eV": 0.6, "0 to 1.5 eV": 0.81}, "shares_at_the_fermi_level_percent": {"Y 4d": 67, "Ag 4d": 4, "Pd 4d": 2, "the rest": 27}, "states_at_the_fermi_level_per_eV_per_atom_of_its_element": {"Y 4d": 0.76, "Pd 4d": 0.16, "Ag 4d": 0.059}}, "structure": {"cell": {"a": 5.089, "b": 15.261, "c": 7.228}, "sites": [["Y", "4k", 0, 0, 0.243], ["Y", "8n", 0, 0.3369, 0.2472], ["Pd", "2b", 0.5, 0, 0], ["Ag", "2c", 0.5, 0, 0.5], ["Ag", "4i", 0, 0.1717, 0], ["Ag", "4j", 0, 0.1671, 0.5]], "relaxed_in": "r²SCAN", "starting_structure": "a calculated one from the Alexandria database"}, "ground_state": {"method": "r²SCAN", "program": "our DFT code", "energy_above_hull_meV_per_atom": 8, "magnetic_order": "none"}, "notes_on_the_results": {"notes": ["Within 1.5 eV of the Fermi level the density of states, per eV and atom and averaged over about 0.1 eV, is highest (1.72) at +0.75 eV. It stays above half of that from +0.48 to +0.97 eV. Within 1.5 eV of the Fermi level it is lowest (0.13) at +1.20 eV."]}, "run_times": {"this_property": ["Our DFT code, r²SCAN single point with density of states (12 atoms, 320 k-points, 1,764-point k-mesh for the density of states): 55 s on 16 vCPUs (AMD EPYC)."]}}